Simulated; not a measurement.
{"formula": "NbCl4", "space_group": "C2/m", "property": "dielectric response", "method": {"name": "r²SCAN perturbation theory for the field, and r²SCAN+rVV10 finite displacements for the vibrations, at 0 K", "program": "dft", "known_error": "In our tests against measurements, in r²SCAN, electronic permittivities under 5, in transition metals' compounds, were typically 10% off (4 crystals), and static ones under 20 were 4% off (85, mostly measured at room temperature)."}, "notes": ["In our tests on crystals that have gaps under 1.5 eV and no Pb or Bi, the electronic permittivity was up to 40% off.", "The indices and the reflectance, at normal incidence, hold well below the gap and above the vibrations, and the polarisability is by Clausius and Mossotti's relation. A single permittivity is a mean over directions, and the single index and the reflectance follow from the mean electronic permittivity. The principal indices are listed lowest first, and the birefringence is their spread.", "Tensors have x along a and y in the plane of a and b, and a Born tensor is that of the atom at its site's listed position, with a row for each direction of the field. An element's sites are numbered in the structure's order.", "The listed frequencies are harmonic, at Γ and transverse, with each degenerate set given once. Stability away from Γ wasn't calculated.", "The remaining notes are on the crystal's structure and ground state.", "The gap of a halide in r²SCAN+rVV10 is typically 25 to 35% too narrow, by our tests."], "caution": "Some of these results are doubtful; see the notes after them.", "values": {"static_permittivity": 7.19, "electronic_permittivity": 4.3, "ionic_permittivity": 2.89, "refractive_index": 2.07, "principal_refractive_indices": [1.821, 2.02, 2.346], "birefringence": 0.526, "reflectance_below_the_gap": 0.122, "electronic_polarisability_Å3_per_formula_unit": 15.2, "static_permittivity_tensor": [[4.41, 0, -0.7], [0, 12.4, 0], [-0.7, 0, 4.81]], "electronic_permittivity_tensor": [[3.62, 0, -0.37], [0, 5.51, 0], [-0.37, 0, 3.78]], "born_charges_e": [{"site": "Nb", "mean": 3.66, "tensor": [[2.98, 0, -1.09], [0, 4.28, 0], [-1.02, 0, 3.73]]}, {"site": "Cl1", "mean": -0.55, "tensor": [[-0.58, 0, -0.32], [0, -0.68, 0], [-0.32, 0, -0.39]]}, {"site": "Cl2", "mean": -1.16, "tensor": [[-0.6, 0, -0.19], [0, -2.45, 0], [-0.2, 0, -0.45]]}, {"site": "Cl3", "mean": -0.97, "tensor": [[-0.9, 0.08, 0.8], [0.2, -0.58, -0.28], [0.77, -0.12, -1.45]]}], "infrared_active_frequencies_cm-1": [92, 114, 125, 129, 177, 208, 239, 246, 262, 353, 383, 392], "permittivity_that_each_adds": [1.63, 0.01, 0.0, 0.1, 0.02, 0.01, 0.58, 0.02, 0.03, 0.05, 0.08, 0.37], "other_optical_frequencies_cm-1": [51, 66, 105, 121, 134, 139, 157, 198, 219, 233, 264, 278, 334, 367, 371], "highest_polar_longitudinal_frequency_cm-1": 444}, "structure": {"cell": {"a": 11.724, "b": 6.801, "c": 8.185, "beta": 131.88}, "sites": [["Nb", "4g", 0, 0.2194, 0], ["Cl", "4i", 0.2175, 0, 0.1807], ["Cl", "4i", 0.3099, 0, 0.8416], ["Cl", "8j", 0.0308, 0.2448, 0.3087]], "relaxed_in": "r²SCAN+rVV10", "starting_structure": "a measured one from the Crystallography Open Database"}, "ground_state": {"method": "r²SCAN+rVV10", "program": "dft", "energy_above_hull_meV_per_atom": 0, "magnetic_order": "none"}, "notes_on_the_results": {"notes": ["The least direct gap is only 1.26 eV in r²SCAN+rVV10, whose gaps are usually too narrow, so the electronic permittivity and the figures that grow with it may be too large. In our tests r²SCAN's ε∞ was 7% above measurement in GaAs, but 29% in Cu₂O, whose band edge has d states.", "Of the 2.89 that the ions add to the mean permittivity, 1.63 comes from the vibration at 92 cm⁻¹ (kinetic energy 67% Cl and 33% Nb), 0.58 from that at 239 cm⁻¹ (83% Cl and 17% Nb) and 0.37 from that at 392 cm⁻¹ (59% Cl and 41% Nb). The polar vibrations' mean frequency, weighted by what each adds and taken over inverse squares, is 116 cm⁻¹.", "The lowest optical vibration's kinetic energy is 100% Cl, and the highest one's 59% Cl and 41% Nb.", "The structure's symmetry forbids piezoelectricity."]}, "run_times": {"this_property": ["r²SCAN+rVV10 finite-difference Γ-point phonons with their ground state (10 atoms, 96 k-points): 69 s on 16 vCPUs (AMD EPYC).", "r²SCAN DFPT permittivity and Born charges with their ground state (10 atoms, 96 k-points, further k-points of its own for the field's response): 16 s on 16 vCPUs (AMD EPYC).", "Together these used 23 vCPU-minutes."]}}